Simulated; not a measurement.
{"formula": "Ga3O3(PO4)", "space_group": "R3m", "property": "point defect", "of": {"defect": "Mg on Ga's site"}, "method": {"name": "DD-RSH-CAM supercell at one k-point, with the atoms held where r²SCAN left them after a search in PBEsol, and corrected for its size", "program": "VASP 6.6.1, with our DFT code for the band gap and the permittivities, and pydefect 0.10.1 for the correction", "known_error": "Four deep acceptors' levels were 0.4 to 1.2 eV deeper than measured."}, "notes": ["Charges from +1 to −1 were calculated, in a supercell of 88 atoms whose images lie 10.2 Å apart. There, at one mean-value k-point, away from Γ, VASP relaxed ten defect structures with PBEsol, and then, with r²SCAN, the best at each charge that the defect held. A relaxation stops, often at its first step in the second functional, once it is predicted to gain under 4 meV more in the first or 8 meV in the second, and that gain is counted. One that runs out of steps may have up to 50 meV left. The size correction (after Kumagai and Oba) uses a static permittivity of 7.6 to 9.4 by axis.", "Only the nearest neighbours are listed, so longer bonds may be left out.", "In our tests on nine oxides of Zn, Cd or main-group metals, DD-RSH-CAM's gap was always wider than the measured one, by 0.7 eV on average. So this gap may be too wide, and levels may lie nearer one edge or both than is given.", "The remaining notes are on the crystal's structure and ground state.", "The gap in r²SCAN is typically 20 to 30% too narrow, by our tests."], "caution": "Some of these results are doubtful; see the notes after them.", "structure": {"cell": {"a": 7.904, "c": 6.739}, "sites": [["Ga", "9b", 0.1299, 0.8701, 0], ["P", "3a", 0, 0, 0.5894], ["O", "3a", 0, 0, 0.8238], ["O", "9b", 0.207, 0.793, 0.772], ["O", "9b", 0.2265, 0.7735, 0.1965]], "relaxed_in": "r²SCAN", "starting_structure": "a measured one from the Crystallography Open Database"}, "values": {"host_band_gap_eV": 7.43, "stable_charges": [0, -1], "further_charges_may_be_stable": true, "transition_levels": [{"charges": "0/-1", "above_valence_band_eV": 2.77, "below_conduction_band_eV": 4.66}]}, "ground_state": {"method": "r²SCAN", "program": "our DFT code", "energy_above_hull_meV_per_atom": 0, "magnetic_order": "none"}, "notes_on_the_results": {"notes": ["VASP then ran DD-RSH-CAM on three of the defect's structures and on the perfect cell, with the atoms held. Those are the states that were stable in r²SCAN or might become so, and the hybrid hasn't tested any other charge. The valence-band top is the perfect cell's highest level, moved by r²SCAN's step from its k-point to the true top, and the gap of 7.4 eV is DD-RSH-CAM's by our DFT code. DD-RSH-CAM's share of exact exchange falls from 100% at short range to 31% at long range, which is the inverse of the crystal's electronic permittivity, and is half way between at 0.3 Å.", "As the Fermi level rises through the gap, the defect's charge goes from 0 to −1. (0/−1) lies 2.77 eV above the valence-band top and 4.66 eV below the conduction-band bottom. No positive state was found to be stable in the gap (but no starting structure put a second hole into the first one's distortion).", "Counting from the valence-band top, the study from r²SCAN's energies, in HSE06's gap of 5.4 eV, has (0/−1) at 1.87 eV. That puts (0/−1) 3.56 eV below HSE06's conduction-band bottom. That study's energy at a charge of 0 isn't plain r²SCAN's, whose self-interaction tends to spread a carrier. The trapped hole's energy is taken from its orbital, as calculated in the same structure without that carrier.", "At a charge of −1, it has 5 O at 1.92 to 2.15 Å, where Ga had 5 O at 1.86 to 2.14 Å. At a charge of 0, with one unpaired electron and 87% of the atoms' spin on one O, it has 5 O at 1.90 to 2.10 Å, where Ga had 5 O at 1.86 to 2.14 Å.", "With self-interaction taken out, the study in r²SCAN traps a hole 1.87 eV from the valence-band top, at a charge of 0. Methods can differ by half an eV or more on such a carrier, even on one structure.", "At a charge of +1, r²SCAN's own state would be stable. It is left out, since this method can't put a further hole's energy on the same footing as the trapped first one's, so the defect may well turn positive."]}, "run_times": {"this_property": ["Our DFT code, r²SCAN DFPT permittivity and Born charges with their ground state (11 atoms, 100 k-points, further k-points of its own for the field's response): 10 s on 16 vCPUs (AMD EPYC).", "Our DFT code, RPA@r²SCAN dielectric matrix at one q-point with its ground state (11 atoms, 4 k-points, 1,091 empty bands, 150 eV screening cutoff): 22 s on 16 vCPUs (AMD EPYC).", "Our DFT code, DD-RSH-CAM single point (11 atoms, 54 k-points): 18 s on 16 vCPUs (AMD EPYC).", "Our DFT code, DD-RSH-CAM's screened stand-in single point with band energies (11 atoms, 54 k-points, bands at 3 k-points): 32 s on 16 vCPUs (AMD EPYC).", "Our DFT code, r²SCAN single point (11 atoms, 100 k-points): 9 s on 4 vCPUs (AMD EPYC).", "Our DFT code, HSE06 single point with band energies (11 atoms, 54 k-points, bands at 3 k-points): 27 s on 16 vCPUs (AMD EPYC).", "Our DFT code, r²SCAN single point with band energies (11 atoms, 160 k-points, bands at 4 k-points): 14 s on 4 vCPUs (AMD EPYC).", "Our DFT code, r²SCAN DFPT Γ-point phonons, permittivity and Born charges with their ground state (11 atoms, 100 k-points, further k-points of its own for the field's response): 19 s on 16 vCPUs (AMD EPYC).", "pydefect, finite-size charge corrections, 20 runs: 2 to 4 s each on 4 vCPUs, summing to 53 s.", "Its runs, timed or not, include those on the perfect crystal, and the semilocal search for the defect's structures."]}}